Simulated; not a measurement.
{"reaction": "SiF3(OEt) → SiF2(OEt) + F", "what": "Loss of F from ethoxytrifluorosilane as a radical, in the gas", "ligands": {"OEt": "ethoxo"}, "about": "Each species is calculated as one uncharged molecule in vacuum, in its lowest form found, whatever its form in a real solid, liquid or vapour. Molecules are chosen to fill series, and some have never been made.", "series": ["Loss of X from Si(OEt)X3 as a radical, in the gas", "Loss of F from SiF3Z as a radical, in the gas"], "method": {"program": "The DFT code, in Gaussian basis sets, with all electrons and scalar relativity (X2C).", "structures": "Shapes, conformers and spins were searched with the learned potential OrbMol-v2. The lowest few of each spin were then relaxed in PBE0-D3(BJ), which also gave the harmonic vibrations. That used x2c-TZVPPall on C and H, and the energies' basis on other atoms.", "energies": "Single points on those structures, each with a search for lower electronic states, in x2c-TZVPPall (quadruple zeta from K on) with added diffuse functions, and with no counterpoise correction. Open shells are unrestricted, and so is a singlet where that lowers it. Each species has the spin that is lowest in ωB97M-V, which is the main method. ωB97M(2) is a double hybrid.", "CCSD(T)": "On restricted Hartree–Fock orbitals, in x2c-TZVPPall, plus MP2's change on going to x2c-QZVPPall with added diffuse functions. Hf to Hg instead have cc-pwCVTZ-PP and cc-pwCVQZ-PP, with core potentials. The valence is correlated, with any shells just under it, and the rest is frozen. It isn't extrapolated to a complete basis.", "thermal_terms": "An ideal gas at 1 bar, of rigid rotors with PBE0-D3(BJ)'s unscaled harmonic vibrations. The entropy of modes under about 100 cm⁻¹ is damped by Grimme's formula. Only one conformer counts, so entropies and free energies of floppy molecules are rough. All the methods share these terms, and the spin–orbit shift.", "charges_and_bond_orders": "Intrinsic charges and spin populations come from the DFT code's own form of intrinsic atomic orbitals, and bond orders are Wiberg–Mayer indices in similar orbitals.", "spin_orbit_coupling": "Only degenerate radicals' first-order lowering is counted, from their PBE0 orbitals, or for a free atom from the DFT code's built-in PBE atom."}, "check_against_measurements": "On 36 measured main-group bond enthalpies (nearly all to H, halogens or alkyls, and none of them to Ga or In), ωB97M-V is off by a mean of 10 kJ/mol (3.1%), and passes the marks that were set beforehand. Its changes between like molecules are 18% off, and 40 of the 40 clear ones have the right sign. The other methods' mean errors are PBE0-D3(BJ) 4.7% on 39, r²SCAN-D4 5.4% on 39, ωB97M(2) 3.3%, CCSD(T) 3.3% on 38. Cases that the two ωB97M functionals were probably fitted to don't count for those.", "check_of_the_search": "Of 139 random reactions that were searched again, with 2.5 times the effort and other random starts, 0 of 263 species and 2 of 32 saddles came out over 4 kJ/mol lower. The largest fall in a barrier was 41 kJ/mol (13%). The reaction enthalpies moved by a mean of 0.1 kJ/mol (0.04%). That leaves out 1 whose repeat hadn't ended.", "products_less_reactants": {"enthalpy_at_298_K_kJ_per_mol": {"ωB97M-V": 684.6, "PBE0-D3(BJ)": 656.3, "r²SCAN-D4": 665.7, "ωB97M(2)": 678.8, "CCSD(T)": 688.4}, "agreement": "The 5 values agree on its sign. They span 32 kJ/mol, or 5% of ωB97M-V's.", "its_parts_kJ_per_mol": {"ωB97M-V electronic energy": 692.7, "spin–orbit shift": -1.7, "PBE0-D3(BJ) zero-point energy": -10.8, "heating to 298 K": 4.4}, "PBE0-D3(BJ)_entropy_at_298_K_J_per_mol_K": 154, "ωB97M-V_Gibbs_energy_at_1_bar_kJ_per_mol": {"298 K": 639, "500 K": 607, "700 K": 576}, "D3(BJ)_dispersion's_part_of_PBE0's_value_kJ_per_mol": 1.5}, "the_broken_bond_in_PBE0-D3(BJ)": {"ligand": "F", "distances_Å": {"Si–F": 1.574}, "bond_order": 0.68, "relaxed_force_constant_N_per_m": 584, "ligand's_intrinsic_charge_e": -0.55, "ligand's_Bader_charge_e": -0.85, "electronic_energy_to_part_the_unrelaxed_fragments_kJ_per_mol": 667, "their_relaxation_afterwards_kJ_per_mol": {"the rest": -4, "the ligand": 0}}, "ceilings_on_the_rate": {"method": "A rough ceiling, as no path was searched: the equilibrium constant, times the rate at which the two products would rejoin if every collision of hard spheres 5 Å across did so, and at most kT/h. A barrier to rejoining, a change of spin or the need to line up makes the real rate lower, perhaps by powers of ten. It's the forward rate alone, in the high-pressure limit, so a small molecule at a reactor's pressure can be far slower, and a surface far faster. The rates aren't checked against measurements, and an error of 10 kJ/mol changes one 8-fold at 300 °C. The methods share their entropies, whose error can be tenfold too, and isn't in the spread.", "200 °C": {"log10_of_the_rate_per_s": {"ωB97M-V": -57.5, "PBE0-D3(BJ)": -54.4, "r²SCAN-D4": -55.4, "ωB97M(2)": -56.9, "CCSD(T)": -57.9}, "spread_across_methods_in_powers_of_ten": 3.5, "in_ωB97M-V": {"set_by": "the products' parting", "ΔH_kJ_per_mol": 686, "log10_of_the_prefactor_of_exp(−ΔH/RT)_per_s": 18.2}}, "300 °C": {"log10_of_the_rate_per_s": {"ωB97M-V": -44.4, "PBE0-D3(BJ)": -41.8, "r²SCAN-D4": -42.6, "ωB97M(2)": -43.8, "CCSD(T)": -44.7}, "spread_across_methods_in_powers_of_ten": 2.9, "in_ωB97M-V": {"set_by": "the products' parting", "ΔH_kJ_per_mol": 686, "log10_of_the_prefactor_of_exp(−ΔH/RT)_per_s": 18.2}}, "400 °C": {"log10_of_the_rate_per_s": {"ωB97M-V": -35.1, "PBE0-D3(BJ)": -32.9, "r²SCAN-D4": -33.6, "ωB97M(2)": -34.6, "CCSD(T)": -35.4}, "spread_across_methods_in_powers_of_ten": 2.5, "in_ωB97M-V": {"set_by": "the products' parting", "ΔH_kJ_per_mol": 686, "log10_of_the_prefactor_of_exp(−ΔH/RT)_per_s": 18.1}}}, "species": [{"species": "SiF3(OEt)", "name": "ethoxytrifluorosilane", "formula": "C2H5F3OSi", "spin": "singlet", "starts_relaxed": {"by the learned potential": 24, "by DFT, until clearly higher": 2}, "in_PBE0-D3(BJ)": {"bonds_to_the_centre": [{"ligand": "F", "count": 3, "distances_Å": {"Si–F": 1.574}, "bond_order": 0.68, "relaxed_force_constant_N_per_m": 584, "ligand's_intrinsic_charge_e": -0.55}, {"ligand": "OEt", "count": 1, "distances_Å": {"Si–O": 1.595}, "bond_order": 0.83, "relaxed_force_constant_N_per_m": 567, "ligand's_intrinsic_charge_e": -0.42}], "angles_degrees": {"F–Si–F": [107, 109], "F–Si–O": [108, 112]}, "centre's_charge_e": {"intrinsic": 2.08, "Bader": 3.33}, "dipole_moment_D": 2.68, "highest_filled_level_eV": -9.2, "orbital_gap_eV": 8.88, "zero_point_energy_kJ_per_mol": 212.3, "entropy_at_298_K_J_per_mol_K": 377, "strongest_harmonic_infrared_bands_[cm⁻¹,km/mol]": [[887, 72], [978, 204], [1004, 198], [1024, 64], [1176, 489]], "atoms_Å": "Si 0.000 0.000 0.000; F -0.207 0.288 -1.533; F -0.732 1.157 0.777; F 1.531 0.077 0.320; C -1.923 -3.349 0.791; C -1.868 -1.930 0.292; O -0.532 -1.444 0.421; H -1.624 -3.399 1.839; H -1.255 -3.986 0.210; H -2.939 -3.737 0.701; H -2.170 -1.876 -0.759; H -2.540 -1.289 0.870"}}, {"species": "SiF2(OEt)", "name": "ethoxodifluorosilicon", "formula": "C2H5F2OSi", "spin": "doublet", "⟨S²⟩_in_ωB97M-V": 0.751, "starts_relaxed": {"by the learned potential": 32, "by DFT, until clearly higher": 3}, "in_PBE0-D3(BJ)": {"bonds_to_the_centre": [{"ligand": "F", "count": 2, "distances_Å": {"Si–F": 1.586}, "bond_order": 0.71, "relaxed_force_constant_N_per_m": 538, "ligand's_intrinsic_charge_e": -0.55}, {"ligand": "OEt", "count": 1, "distances_Å": {"Si–O": 1.617}, "bond_order": 0.88, "relaxed_force_constant_N_per_m": 493, "ligand's_intrinsic_charge_e": -0.42}], "angles_degrees": {"F–Si–F": [107], "F–Si–O": [106, 110]}, "centre's_charge_e": {"intrinsic": 1.52, "Bader": 2.51}, "centre's_intrinsic_spin_population": 0.79, "dipole_moment_D": 2.65, "highest_filled_level_eV": -6.9, "orbital_gap_eV": 4.2, "zero_point_energy_kJ_per_mol": 201.5, "entropy_at_298_K_J_per_mol_K": 372, "strongest_harmonic_infrared_bands_[cm⁻¹,km/mol]": [[751, 43], [865, 104], [930, 157], [996, 62], [1146, 351]], "atoms_Å": "Si 0.000 0.000 0.000; F -0.174 -0.212 -1.562; F -1.174 0.964 0.486; C 3.168 2.090 1.097; C 1.931 1.292 1.414; O 1.437 0.713 0.208; H 3.934 1.452 0.655; H 2.940 2.891 0.394; H 3.570 2.534 2.009; H 2.159 0.494 2.127; H 1.161 1.931 1.856"}}, {"species": "F", "name": "fluorine atom", "formula": "F", "smiles": "[F]", "spin": "doublet", "⟨S²⟩_in_ωB97M-V": 0.752}], "run_times": ["search over shapes, conformers and spins, with the learned potential OrbMol-v2, 2 runs (11 to 12 atoms): 25 to 33 s each on 4 vCPUs (AMD EPYC).", "PBE0-D3(BJ) relaxations and vibrations, in the DFT code, 3 runs (1 to 12 atoms): 4 to 129 s each on 4 vCPUs (AMD EPYC).", "single points in four functionals, with PBE0's charges and bond orders, in the DFT code, 3 runs (1 to 12 atoms): 3 to 76 s each on 4 vCPUs (AMD EPYC).", "CCSD(T) in a triple-zeta basis, and MP2 in a quadruple-zeta one, in the DFT code, 2 runs (11 to 12 atoms): 53 to 170 s each on 16 vCPUs (AMD EPYC).", "CCSD(T) in a triple-zeta basis, and MP2 in a quadruple-zeta one, in the DFT code (1 atoms): 4 s on 4 vCPUs (AMD EPYC).", "PBE0-D3(BJ) single points of the two unrelaxed fragments, in the DFT code (11 atoms): 6 s on 4 vCPUs (AMD EPYC)."]}